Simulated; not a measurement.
{"formula": "SrCa2Cu2", "space_group": "Cmc2_1", "property": "electric field gradients and quadrupole couplings", "method": {"name": "r²SCAN+rVV10", "program": "dft", "known_error": "In our tests on 74 crystals, 83 quadrupole couplings of various elements lay typically 10% from the measured ones, and within 25% four times in five, though small ones can be far off."}, "notes": ["The gradients are for atoms at rest. Vzz is the tensor's principal value of largest size. A coupling is the size of eQVzz/h, for the isotope's tabulated quadrupole moment Q (Stone, IAEA, INDC(NDS)-0833, 2021). A site's number counts its element's sites in the structure's order."], "caution": "Some of these results are doubtful; see the notes after them.", "structure": {"cell": {"a": 4.23, "b": 22.42, "c": 6.172}, "sites": [["Sr", "4a", 0, 0.1026, 0], ["Ca", "4a", 0, 0.2722, 0.2288], ["Ca", "4a", 0, 0.4412, 0.9963], ["Cu", "4a", 0, 0.1556, 0.4722], ["Cu", "4a", 0, 0.3246, 0.7802]], "relaxed_in": "r²SCAN+rVV10", "starting_structure": "a calculated one from the Alexandria database"}, "values": {"sites": {"Sr": {"Vzz_1e21_V_per_m2": -3.21, "asymmetry": 0.62, "isotope": "87Sr", "quadrupole_coupling_size_MHz": 23.7, "highest_NQR_line_MHz": 3.82}, "Ca1": {"Vzz_1e21_V_per_m2": -2.19, "asymmetry": 0.94, "isotope": "43Ca", "quadrupole_coupling_size_MHz": 2.16, "highest_NQR_line_MHz": 0.418}, "Ca2": {"Vzz_1e21_V_per_m2": -2.21, "asymmetry": 0.88, "isotope": "43Ca", "quadrupole_coupling_size_MHz": 2.18, "highest_NQR_line_MHz": 0.429}, "Cu1": {"Vzz_1e21_V_per_m2": 3.07, "asymmetry": 0.99, "isotope": "63Cu", "quadrupole_coupling_size_MHz": 16.4, "highest_NQR_line_MHz": 9.43}, "Cu2": {"Vzz_1e21_V_per_m2": 3.3, "asymmetry": 0.69, "Vzz_axis": "at 89° to its shortest bond (to Cu)", "isotope": "63Cu", "quadrupole_coupling_size_MHz": 17.6, "highest_NQR_line_MHz": 9.45}}}, "ground_state": {"method": "r²SCAN+rVV10", "program": "dft", "energy_above_hull_meV_per_atom": 22, "magnetic_order": "none"}, "notes_on_the_results": {"notes": ["By Löwdin's projections, Cu1's d orbitals hold 9.78 electrons, and dxy + dx²−y² − (dxz + dyz)/2 − dz² is 0.00, with z along the axis of Vzz; Cu2's d orbitals hold 9.78 electrons, and dxy + dx²−y² − (dxz + dyz)/2 − dz² is 0.00, with z along the axis of Vzz. These counts move charge from anions to cations, so they compare only between sites with like neighbours, and to about 0.03 electron. A positive imbalance makes Vzz more positive, but uneven p orbitals, which aren't counted, often outweigh it.", "At Sr, Ca1 and Ca2, a coarser mesh of k-points may change the gradient by up to a quarter, or by 0.04 × 10²¹ V/m² where it is small.", "Where the asymmetry is near 1, Vzz's sign and axis say little."]}, "run_times": {"this_property": ["r²SCAN+rVV10 single point with electric field gradients, 2 runs (10 atoms): 32 s (630 k-points) and 39 s (1,440 k-points) on 16 vCPUs (AMD EPYC).", "r²SCAN+rVV10 single point (10 atoms, 336 k-points): 28 s on 16 vCPUs (AMD EPYC).", "Together these used 26 vCPU-minutes."]}}